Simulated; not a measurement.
{"formula": "Cs2SrSnCl6", "space_group": "Fm-3m", "property": "effective masses", "method": {"name": "r²SCAN+rVV10 without spin–orbit coupling or phonons, as the bare bands' conductivity masses, averaged over each edge's carriers at 300 K", "program": "The DFT code and BoltzTraP2 26.3.1", "known_error": "In our tests against HSE06 with spin–orbit coupling, r²SCAN's mean masses were 8% off for the electrons of 12 semiconductors and 13% off for the holes of nine, which were mostly too light."}, "notes": ["The distance to the next band is the least at one k-point, among the states within 0.1 eV of the edge.", "Spin–orbit coupling on its heavy atoms can change the masses markedly.", "The remaining notes are on the crystal's structure and ground state.", "The gap of a halide in r²SCAN+rVV10 is typically 25 to 35% too narrow, by our tests.", "With spin–orbit coupling a gap in r²SCAN+rVV10 is usually too narrow, so it needn't be nearer the real one than the gap without."], "values": {"electron_mass_mₑ": 0.72, "electron_density_of_states_mass_mₑ": 1.8, "effective_density_of_conduction_states_at_300_K_per_cm3": 5.9e+19, "conduction_bottom_at": "L", "distance_to_the_next_conduction_band_eV": 0.33, "hole_mass_mₑ": 0.97, "hole_density_of_states_mass_mₑ": 2.3, "effective_density_of_valence_states_at_300_K_per_cm3": 8.6e+19, "valence_top_at": "L", "distance_to_the_next_valence_band_eV": 1.86}, "structure": {"cell": {"a": 11.181}, "sites": [["Cs", "8c", 0.25, 0.25, 0.25], ["Sr", "4a", 0, 0, 0], ["Sn", "4b", 0.5, 0.5, 0.5], ["Cl", "24e", 0.2514, 0, 0]], "relaxed_in": "r²SCAN+rVV10", "starting_structure": "a calculated one from the Alexandria database"}, "ground_state": {"method": "r²SCAN+rVV10", "program": "dft", "energy_above_hull_meV_per_atom": 49, "magnetic_order": "none"}, "run_times": {"this_property": ["r²SCAN+rVV10 single point with band energies (10 atoms, 3×3×3 k-mesh, bands at 16 k-points): 16 s on 4 vCPUs (Intel Xeon).", "r²SCAN+rVV10 single point with band energies, 4 runs (10 atoms, 3×3×3 k-mesh): from 8 s (bands at 78 k-points) to 28 s (bands at 320 k-points) on 16 vCPUs (Intel Xeon), summing to 61 s.", "BoltzTraP2, band interpolation and Boltzmann transport (10 atoms, 5 bands, 224 irreducible k-points): 5 s on 4 vCPUs (AMD EPYC).", "Together these used 18 vCPU-minutes."]}}